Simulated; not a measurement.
{"formula": "ZrFe4Ge2", "space_group": "Pnnm", "property": "magnetic ground state among collinear orders", "method": {"name": "r²SCAN", "program": "dft", "known_error": "On metals of V to Ni other than oxides and halides in our tests, it told rightly whether a magnet has a net moment or is an antiferromagnet in 82 of 96, made strong magnets' net moments 14% too large on average, and gave moments to 13 of 22 that have no magnetic order. Its competing phases and elements may have used any of our builds. Put on one zero, their energies agreed within 0.13 meV per atom in nine of ten, but about one magnetic run in fifty ended in another state."}, "notes": ["The moments are spins alone, and a site's is that within a sphere whose radius is about 0.4 of its atom's shortest bond.", "A label such as Fe1 counts that element's sites, in the structure's order.", "The polarisation is averaged over about 0.1 eV.", "Moments that are too large can reverse the polarisation's sign, as they do in iron.", "r²SCAN puts the magnetic metals Cr, Fe and Co too low in energy beside many of their compounds, so one that has been made can seem unstable, most of all where that element is among its competing phases.", "In our tests r²SCAN made most magnetic metals' net moments too large, a few by over half. A weak moment can be several times too large, and even a large one may not be real."], "caution": "Some of these results are doubtful; see the notes after them.", "values": {"magnetic_order": "ferromagnetic", "kind_of_order_is_decided_in_this_method": true, "net_moment_μB_per_formula_unit": 9.83, "magnetisation_T": 1.15, "site_moments_μB": {"Zr": -0.14, "Fe1": 2.7, "Fe2": 2.51, "Ge": -0.03}, "spin_polarisation_at_fermi_level_percent": 4, "list_of_orders_from_another_structure_or_filling": [{"order": "parallel spins", "energy_meV_per_magnetic_atom": 0}, {"order": "spins opposed in none of the Fe–Fe pairs at 2.47 Å, none at 2.60 Å, half at 2.63 Å and all at 4.63 Å", "energy_meV_per_magnetic_atom": 21}, {"order": "spins opposed in none of the Fe–Fe pairs at 2.47 Å, none at 2.60 Å, half at 2.63 Å and 2/3 at 4.63 Å", "energy_meV_per_magnetic_atom": 44}, {"order": "spins opposed in all of the Fe–Fe pairs at 2.47 Å, none at 2.60 Å, half at 2.63 Å and 2/3 at 4.63 Å", "energy_meV_per_magnetic_atom": 56}]}, "structure": {"cell": {"a": 6.558, "b": 7.505, "c": 4.052}, "sites": [["Zr", "2a", 0, 0, 0], ["Fe", "4g", 0.1392, 0.3751, 0], ["Fe", "4g", 0.4299, 0.147, 0], ["Ge", "4g", 0.2608, 0.6852, 0]], "relaxed_in": "r²SCAN", "starting_structure": "a calculated one, made by putting other elements into a structure from the Materials Project or the Crystallography Open Database and relaxing it with the learned potential PET-OMat"}, "ground_state": {"method": "r²SCAN", "program": "dft", "energy_above_hull_meV_per_atom": 42}, "notes_on_the_results": {"notes": ["By their coarse meshes of k-points, the list's energies can be several meV off.", "The runs in the list of orders had another structure, spin state or filling of the orbitals than the ground state, so their energies don't measure the coupling of its spins.", "The crystal's relaxation began in space group P4_2/mnm with 14 atoms in the primitive cell, and didn't keep that symmetry.", "This is the lowest state found from 18 collinear starts. The list's distances and energies, per Fe, are from rougher runs with fewer k-points, on the structure to which parallel spins first relaxed. With the two compared states relaxed and with the full k-points, the best other state (spins opposed in none of the pairs at 2.47 Å, all at 2.60 Å, none at 2.63 Å and 1/3 at 4.63 Å) lies 39 meV per Fe higher. The list leaves out further states, from +79 up.", "Parallel spins gain 54 meV per Fe by a distortion that changes the crystal's symmetry, to which an opposed order led, and the comparison allows for that."]}}